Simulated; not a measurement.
{"material": "amorphous Si₆₃B₂₁Mg₁₆ oxynitride with 22% N", "nominal_atomic_percent": {"B": 8.19, "Mg": 6.24, "N": 13.42, "O": 47.57, "Si": 24.58}, "how_its_cells_were_made": "The learned potential PET-MAD-S 1.6 cooled 6 melts of about 102 atoms (starting temperature 4100 to 4400 K) at 110 to 120 K/ps, with its pressure corrected to DFT's, to 45% of their starting temperature, and then to 300 K in a few ps. VASP, in r²SCAN+rVV10 without spin, then relaxed each glass's atoms and volume at 0 K. Springs kept the hot anions from pairing. So fast a quench leaves more disorder than a real glass has, and the composition may really crystallise or unmix.", "caution": "Some of these results are doubtful; see the notes after them.", "cell": "Number 5 of 6. One cell's values scatter about the glass's.", "atoms_in_the_cell": {"B": 9, "Mg": 6, "N": 13, "O": 48, "Si": 24}, "structure": {"method": "A learned potential's quench, last relaxed in r²SCAN+rVV10 by our DFT code.", "cubic_cell_side_angstrom": 11.075, "positions_angstrom": {"B": [[6.47, 0.41, 8.18], [3.95, 4.92, 0.03], [2.33, 2.9, 0.91], [0.9, 9.37, 2.01], [7.66, 8.29, 10.5], [2.18, 9.46, 6.79], [9.36, 2.88, 0.03], [1.28, 7.39, 0.56], [4.67, 2.64, 0.31]], "Mg": [[0.81, 7.42, 6.63], [4.29, 4.7, 2.46], [4.44, 5.06, 5.81], [9.97, 5.9, 4.11], [0.05, 4.54, 9.31], [4.54, 2.54, 7.87]], "N": [[5.13, 10.87, 8.55], [2.23, 6.81, 8.04], [4.96, 5.56, 0.77], [8.34, 2.55, 0.75], [3.65, 9.1, 6.67], [7.53, 6.26, 7.77], [1.59, 4.18, 8.13], [6.44, 1.65, 7.57], [8.88, 7.42, 3.39], [7.94, 9.57, 11.05], [1.32, 9.28, 5.7], [1.67, 9.55, 8.21], [3.58, 3.57, 0.66]], "O": [[5.93, 0.1, 11.03], [11.01, 0.54, 4.95], [6.9, 4.81, 10.1], [5.84, 9.31, 1.76], [1.63, 8.05, 10.51], [5.32, 6.96, 5.97], [10.3, 3.22, 10.33], [1.21, 3.56, 1.25], [1.14, 0.6, 9.89], [0.4, 2.84, 6.11], [2.48, 4.35, 5.45], [7.82, 7.92, 5.88], [6.18, 7.08, 3.12], [9.71, 9.44, 5.03], [7.07, 3.49, 5.8], [10.63, 5.02, 2.62], [0.55, 6.19, 5.07], [7.62, 5.72, 1.43], [1.09, 6.02, 0.57], [9.05, 1.79, 6.36], [6.78, 7.35, 10.74], [7.85, 5.12, 3.96], [10.21, 10.19, 9.38], [5.27, 4.39, 4.12], [5.66, 2.45, 1.2], [3.14, 6.74, 4.96], [3.33, 5.35, 10.0], [4.24, 4.65, 7.68], [3.39, 10.71, 10.73], [9.36, 5.68, 9.25], [4.55, 1.99, 10.12], [2.21, 5.3, 2.97], [7.16, 9.44, 3.98], [8.24, 3.58, 8.1], [7.7, 10.84, 8.55], [6.12, 8.59, 7.75], [8.5, 8.27, 9.28], [1.06, 8.02, 1.76], [4.56, 8.8, 4.1], [10.18, 7.48, 7.4], [7.33, 0.43, 2.01], [7.15, 2.66, 3.26], [0.45, 9.78, 3.19], [1.17, 10.27, 1.03], [2.99, 2.17, 6.83], [0.06, 0.64, 7.53], [2.33, 1.55, 0.99], [3.95, 8.52, 9.29]], "Si": [[4.68, 0.32, 10.09], [6.8, 10.37, 1.01], [6.5, 5.84, 0.26], [7.66, 6.4, 2.9], [0.91, 5.02, 1.87], [2.36, 8.14, 9.05], [9.02, 7.0, 8.27], [6.82, 3.87, 4.25], [4.08, 8.01, 5.42], [2.86, 5.28, 8.42], [10.65, 1.45, 6.22], [1.86, 3.28, 6.73], [8.46, 8.58, 4.51], [4.68, 9.29, 8.06], [1.96, 0.24, 0.14], [7.19, 2.04, 1.76], [0.15, 10.0, 4.77], [7.73, 2.53, 6.95], [5.93, 8.69, 3.25], [6.67, 7.39, 6.83], [0.54, 10.75, 8.7], [1.96, 5.64, 4.59], [8.65, 10.01, 9.51], [7.86, 4.94, 8.82]]}}, "density": {"method": "The volume that VASP's r²SCAN+rVV10 gave after the learned potential's quench.", "known_error": "It was 4% from the measured density (root mean square) in 45 oxide glasses and dense films.", "g_per_cm3": 2.28}, "thermal_conductivity": {"method": "Calculated by the harmonic theory of Allen and Feldman, in r²SCAN+rVV10 without spin, by our plane-wave PAW DFT code. That relaxed the cell's atoms again at its volume, to 0.003 eV/Å, and found its force constants by perturbation theory, at 500 eV and Γ. They were interpolated to 4×4×4 wavevectors, with the long-ranged forces of the Born charges. A mode's diffusivity sums its couplings to the others by the heat flux, and we gave that sum's delta function a Gaussian's standard deviation of 1.6 meV, which is four spacings of the lower half of the modes. The modes have Bose–Einstein statistics, and the structure is frozen at every temperature. Anharmonicity, the long free paths of sound waves, any electrons' heat and a film's interfaces are left out.", "known_error": "It usually reads low, and it failed its check on films. For about 55 bulk oxide glasses at room temperature, it gave a median 0.8 of the measured value, and 0.65 to 1.1 for eight in ten. About a quarter of those were measured as diffusivities, which we multiplied by our own heat capacities. For 19 oxide and nitride films the median was 0.8 too, but that range was 0.5 to 1.6, and it predicted the changes between one laboratory's films no better than assuming none. In–Zn and In–Ga–Zn oxides read 0.45 to 0.75, and no oxide of Hf or Zr could be checked. Other temperatures are nearly unchecked, and the cold values can be much lower still, as Si₃N₄'s was at 100 K.", "at_300_k_w_per_m_k": 0.925, "along_x_y_and_z_at_300_k_w_per_m_k": [0.883, 0.896, 0.997], "by_temperature_w_per_m_k": {"100 K": 0.439, "150 K": 0.626, "200 K": 0.758, "250 K": 0.854, "300 K": 0.925, "400 K": 1.02, "500 K": 1.08, "600 K": 1.12}}, "dielectric_response": {"method": "Perturbation theory in r²SCAN+rVV10 by our DFT code, on a shifted 2×2×2 mesh, with the ions' part from the harmonic modes at Γ. One soft mode can dominate that part in a cell.", "known_error": "These weren't themselves checked against measurements. In 356 oxide cells both constants were a median 2% above those of a method in VASP, whose static constant erred by about 25% against measured oxides. That one was 1.6 to 1.8 times too high for five of nine films with much La or Zr, and only 0.4 to 0.6 of the four highest measured constants, those of Nb₂O₅, SrTa₂O₆, LaLuO₃ and a bismuth borate.", "electronic_dielectric_constant": 2.48, "static_dielectric_constant": 5.51, "mean_born_charges_e": {"B": 2.08, "Mg": 1.97, "N": -1.96, "O": -1.71, "Si": 3.22}}, "notes_on_the_results": {"caution": ["In this cell, as last relaxed in r²SCAN+rVV10 by our DFT code, boron has only two neighbours within 2 Å at 1 of 9 sites. The learned potential's fast quench often leaves such atoms, which a real glass needn't have. In r²SCAN+rVV10, cells with them typically have a harmonic mode at 1,800 to 2,100 cm⁻¹, which cells without them lack."]}, "run_times": ["r²SCAN+rVV10 relaxation, perturbation theory with a field and Allen–Feldman sums in our DFT code (100 atoms): 409 s on 16 vCPUs (AMD EPYC)."]}